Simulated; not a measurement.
{"material": "amorphous Ti₅₂Ga₄₈ oxide", "family": "optical oxide films and glasses", "design": {"base": "Ti", "second": "Ga", "second_percent": 48, "third": null, "third_percent": 0, "fourth": null, "fourth_percent": 0}, "nominal_atomic_percent": {"Ga": 17.39, "O": 63.77, "Ti": 18.84}, "method": "One cell of this glass, which learned potentials quenched from the melt and DFT then relaxed. One cell's values scatter about the glass's. Springs kept the hot anions from pairing. So fast a quench leaves more disorder than a real glass has, and the composition may really crystallise or unmix. VASP then calculated the cells in r²SCAN+rVV10 at one k-point, without spin. A cell counts as relaxed if no force is over 0.15 eV/Å. A learned potential proposes how the ions follow a strain or a field, and directions in which it slides are pinned. That can leave one cell's modulus a fifth too high. The moduli are Voigt's averages, an upper bound. Neighbours are counted within 1.32 times the cation's usual distance to its three nearest anions, and their means are over the cations. The mean bond length averages each kind of bond's median. The formation energy is from the elements' crystals and molecules, whose runs had their own cutoff and k-meshes, with no correction. The electrons' responses are plain r²SCAN's. The spectrum is of independent electrons on a finer mesh, with the empty bands raised by HSE06's shift. Tauc's line is fitted where α is 30,000 to 200,000 per cm, and no gap is given where it ends well below the cells' lowest transitions. The index is at 633 nm, from ε∞ in a finite field, with that spectrum's dispersion.", "check_against_measurements": {"summary": "Against measurements on dense films and bulk glasses of oxides and oxynitrides, this method's mean error, and its root-mean-square error in a change, were: density 1% low and 5% (45 cases); Young's modulus 18% low and 21% (29 cases); index 1% high and 3% (34 cases); dielectric constant κ 3% low and 37% (76 cases); Tauc gap 13% low and 23% (31 cases, and 1 with no value). Over amorphous materials of all sorts, they were 1% high and 2% for 50 bond lengths, and 1% high and 13% for 53 coordination numbers. No formation energy or thermal conductivity was compared.", "properties": {"density": {"bar": "met", "least_change_taken_as_resolved": "12%"}, "Young's modulus": {"bar": "missed, with an error in a change of 21% (23% among films), against a bar of 11% and 64% for predicting no change", "least_change_taken_as_resolved": "26%"}, "refractive index": {"bar": "missed, with an error in a change of 4.1% among films, against a bar of 3.5% and 19% for predicting no change", "least_change_taken_as_resolved": "7%"}, "dielectric constant κ": {"bar": "missed, with an error in a change of 37% (45% among films), against a bar of 15% and 90% for predicting no change", "least_change_taken_as_resolved": "57%"}, "Tauc gap": {"bar": "missed, with an error in a change of 23%, against a bar of 9% and 39% for predicting no change", "least_change_taken_as_resolved": "26%"}, "mean bond length": {"bar": "missed, with an error in a change of 2.7% among films, against a bar of 2% and 22% for predicting no change", "least_change_taken_as_resolved": "4%"}, "mean coordination number": {"bar": "missed, with an error in a change of 13% (15% among films), against a bar of 10% and 69% for predicting no change", "least_change_taken_as_resolved": "17%"}}}, "atoms_in_the_cell": {"Ga": 18, "O": 65, "Ti": 19}, "density_g_per_cm3": 4.534, "youngs_modulus_gpa": 118.638, "mean_coordination": 5.189, "mean_bond_length_angstrom": 1.92, "formation_energy_ev_per_atom": -2.727, "static_dielectric_constant": 18.627, "refractive_index": 2.155, "bulk_modulus_gpa": 103.354, "shear_modulus_gpa": 45.327, "electronic_dielectric_constant": 4.432, "hse06_gap_between_levels_at_gamma_ev": 4.306, "failures": [], "structure_from_the_learned_potential": {"cubic_cell_side_angstrom": 10.567, "positions_angstrom": {"Ga": [[3.706, 1.536, 9.814], [0.869, 2.941, 9.892], [7.681, 6.547, 2.674], [3.161, 4.845, 9.035], [1.154, 10.402, 9.344], [9.909, 1.686, 7.243], [2.429, 5.776, 3.079], [9.743, 5.245, 0.428], [0.167, 4.856, 7.348], [10.516, 6.097, 4.656], [3.431, 10.22, 7.016], [8.414, 6.894, 8.817], [8.029, 1.745, 4.483], [4.812, 6.633, 4.327], [6.006, 3.766, 7.565], [5.334, 1.194, 1.571], [1.936, 1.013, 1.793], [6.0, 8.59, 1.303]], "O": [[4.529, 5.583, 10.152], [7.201, 3.262, 3.748], [1.713, 9.916, 2.58], [2.214, 3.493, 5.182], [2.321, 7.479, 2.394], [2.445, 6.65, 9.416], [7.005, 8.91, 5.082], [6.454, 5.793, 3.936], [7.162, 9.706, 7.946], [1.11, 1.279, 0.104], [2.786, 3.12, 9.556], [4.692, 2.362, 2.885], [7.863, 1.34, 8.875], [2.013, 4.842, 7.482], [7.243, 9.545, 0.229], [10.493, 3.141, 8.257], [6.13, 7.312, 8.961], [6.269, 1.024, 4.964], [5.595, 1.975, 7.548], [7.377, 1.566, 1.497], [1.217, 9.021, 0.023], [8.819, 5.181, 2.163], [4.172, 8.455, 7.953], [5.62, 6.825, 6.07], [8.438, 0.151, 3.626], [1.855, 2.07, 3.29], [10.167, 4.383, 5.608], [8.823, 3.286, 0.331], [0.069, 6.941, 0.678], [3.554, 0.858, 0.978], [8.784, 6.816, 4.408], [0.23, 1.744, 5.628], [4.439, 8.583, 0.322], [4.663, 3.648, 5.06], [2.865, 0.304, 8.692], [7.543, 8.394, 2.572], [7.881, 7.183, 7.108], [9.797, 9.012, 2.465], [9.385, 0.109, 0.407], [4.176, 5.288, 2.867], [5.491, 1.694, 10.316], [4.433, 4.677, 7.58], [6.649, 3.936, 9.294], [5.862, 10.188, 2.414], [3.754, 0.101, 4.053], [10.185, 0.288, 8.404], [7.279, 4.515, 6.491], [2.346, 9.305, 5.794], [0.83, 5.047, 3.412], [0.945, 7.922, 4.34], [9.554, 2.588, 3.297], [3.268, 1.359, 6.182], [5.2, 9.954, 6.412], [10.171, 5.966, 8.789], [6.404, 4.049, 1.443], [1.136, 8.688, 8.083], [9.329, 8.42, 9.267], [3.105, 6.142, 5.005], [8.272, 1.599, 6.33], [4.445, 8.335, 3.85], [0.283, 6.68, 6.418], [6.225, 6.72, 1.381], [9.705, 9.308, 5.769], [8.083, 5.89, 10.287], [0.752, 4.367, 0.372]], "Ti": [[6.657, 0.724, 6.945], [8.547, 10.061, 9.41], [0.48, 3.005, 4.441], [3.25, 4.66, 6.076], [7.351, 6.094, 5.732], [7.285, 2.397, 10.167], [8.305, 3.34, 2.137], [3.441, 2.027, 4.595], [0.769, 7.437, 9.448], [5.454, 3.923, 3.337], [0.744, 8.359, 1.716], [0.673, 8.457, 6.236], [6.27, 5.331, 0.144], [8.29, 10.201, 1.723], [5.493, 10.031, 4.316], [2.584, 8.938, 3.878], [8.65, 8.961, 4.319], [4.283, 7.5, 9.537], [6.016, 8.282, 7.311]]}}, "structure_relaxed_by_dft": {"cubic_cell_side_angstrom": 10.548, "positions_angstrom": {"Ga": [[3.726, 1.531, 9.776], [0.875, 2.943, 9.872], [7.669, 6.54, 2.655], [3.139, 4.846, 9.032], [1.152, 10.383, 9.338], [9.895, 1.683, 7.233], [2.422, 5.756, 3.05], [9.735, 5.228, 0.43], [0.152, 4.858, 7.332], [10.498, 6.084, 4.626], [3.422, 10.178, 7.004], [8.375, 6.88, 8.811], [8.024, 1.748, 4.479], [4.794, 6.608, 4.296], [5.99, 3.757, 7.54], [5.329, 1.207, 1.572], [1.936, 1.013, 1.793], [5.967, 8.582, 1.308]], "O": [[4.521, 5.57, 10.135], [7.201, 3.266, 3.75], [1.684, 9.903, 2.586], [2.219, 3.49, 5.183], [2.338, 7.476, 2.383], [2.434, 6.648, 9.413], [7.002, 8.891, 5.073], [6.45, 5.774, 3.923], [7.146, 9.682, 7.919], [1.091, 1.278, 0.113], [2.785, 3.101, 9.518], [4.688, 2.356, 2.904], [7.843, 1.333, 8.838], [2.001, 4.847, 7.472], [7.21, 9.544, 0.212], [10.46, 3.146, 8.248], [6.118, 7.287, 8.942], [6.259, 1.022, 4.966], [5.56, 1.961, 7.542], [7.37, 1.586, 1.504], [1.198, 9.0, 0.037], [8.81, 5.159, 2.168], [4.156, 8.423, 7.927], [5.612, 6.809, 6.042], [8.429, 0.149, 3.624], [1.869, 2.078, 3.289], [10.145, 4.363, 5.584], [8.833, 3.285, 0.329], [0.065, 6.932, 0.702], [3.554, 0.861, 0.971], [8.762, 6.812, 4.39], [0.252, 1.725, 5.624], [4.41, 8.589, 0.312], [4.667, 3.664, 5.063], [2.867, 0.284, 8.679], [7.516, 8.388, 2.564], [7.861, 7.175, 7.088], [9.754, 8.993, 2.469], [9.354, 0.11, 0.406], [4.179, 5.277, 2.855], [5.506, 1.706, 10.298], [4.427, 4.689, 7.574], [6.66, 3.935, 9.271], [5.876, 10.188, 2.413], [3.753, 0.096, 4.026], [10.162, 0.284, 8.399], [7.28, 4.502, 6.47], [2.341, 9.266, 5.767], [0.828, 5.007, 3.394], [0.91, 7.911, 4.301], [9.539, 2.566, 3.302], [3.261, 1.338, 6.169], [5.192, 9.914, 6.39], [10.142, 5.962, 8.788], [6.391, 4.034, 1.452], [1.131, 8.664, 8.07], [9.307, 8.405, 9.259], [3.072, 6.143, 4.986], [8.255, 1.598, 6.324], [4.45, 8.327, 3.836], [0.274, 6.663, 6.398], [6.192, 6.708, 1.38], [9.684, 9.3, 5.788], [8.061, 5.893, 10.299], [0.795, 4.384, 0.367]], "Ti": [[6.648, 0.723, 6.941], [8.518, 10.039, 9.389], [0.495, 2.998, 4.442], [3.238, 4.675, 6.077], [7.35, 6.082, 5.712], [7.295, 2.401, 10.137], [8.305, 3.317, 2.141], [3.442, 2.024, 4.592], [0.756, 7.431, 9.444], [5.461, 3.92, 3.345], [0.731, 8.345, 1.739], [0.669, 8.437, 6.225], [6.254, 5.312, 0.152], [8.257, 10.18, 1.723], [5.496, 10.004, 4.318], [2.596, 8.928, 3.864], [8.66, 8.948, 4.319], [4.277, 7.487, 9.52], [6.003, 8.254, 7.281]]}}, "run_times": ["melt and quench on the learned potential PET-MAD-S 1.6 (with VASP's single points, to correct its pressure), 6 runs (97 to 102 atoms): 1,851 to 4,081 s each on 16 vCPUs (AMD EPYC, Intel Xeon).", "r²SCAN+rVV10 relaxation in VASP, 6 runs (97 to 102 atoms): 683 to 1,106 s each on 16 vCPUs (AMD EPYC, Intel Xeon).", "r²SCAN response to a field in VASP, 4 runs (97 to 102 atoms): 1,277 to 2,495 s each on 16 vCPUs (AMD EPYC, Intel Xeon).", "r²SCAN+rVV10 force constants in VASP, 4 runs (97 to 102 atoms): 1,308 to 2,724 s each on 16 vCPUs (AMD EPYC, Intel Xeon).", "r²SCAN+rVV10 elastic constants in VASP, 6 runs (97 to 102 atoms): 2,278 to 3,522 s each on 16 vCPUs (AMD EPYC, Intel Xeon).", "HSE06 levels in VASP, 4 runs (97 to 102 atoms): 245 to 723 s each on 16 vCPUs (AMD EPYC, Intel Xeon).", "r²SCAN optical spectrum in VASP, 4 runs (97 to 102 atoms): 1,899 to 2,306 s each on 16 vCPUs (AMD EPYC)."]}